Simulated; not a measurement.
{"film": "amorphous In–Ga–Zn oxide (In:Ga:Zn = 1:2:1)", "defect": "an oxygen vacancy", "method": "Plane-wave PAW DFT in VASP 6.6.1, with the potentials In_d, Ga_d_GW, Zn, O and H, at 450 eV, in a periodic amorphous cell of about 72 metal atoms, made self-consistent at the one k-point (¼, ¼, ¼). Each run begins with a rough one in PBEsol, which in a charged cell gives a BRMIX warning, as it starts from neutral atoms. Every run is a single point at a structure that r²SCAN relaxed in our DFT code, in a cell that a learned potential had quenched. A defect's structure is a minimum from a search about one site. It needn't be the lowest there, nor its charge the stable one. The cell has one defect for about 100 O, and a uniform background cancels any charge. Its O are matched to the perfect film's by the least movement, which also names any vacant site, and a distance from the defect is from the nearest of that site and its H. r²SCAN and LAK are meta-GGAs, and HSE06 is a screened hybrid. A hyperfine coupling, as ESR or ENDOR sees it, is between the cell's one unpaired electron and a nucleus, with the atoms at rest, scalar relativity and no spin–orbit coupling. It has an isotropic (Fermi contact) part and a dipolar one, and its principal values include both. The core's polarisation is included for O, and left out for the metals. The nuclear g-factors are 5.586 for ¹H, −0.758 for ¹⁷O, 1.231 for ¹¹⁵In, 1.344 for ⁶⁹Ga and 0.350 for ⁶⁷Zn, from PySCF's table. An atom's spin is that within its own sphere, so the atoms' spins add up to less than one, and H's small sphere holds only about 37% of a neutral H atom's. The spread is the share of the atoms over which the spin lies, by the participation ratio of their spins' sizes. The pattern's standard deviation is that in field of all the ESR lines together, resolved splittings included, from the couplings of all the cell's In, Ga and H, taken as those isotopes, over all directions, at a g of 2 and in a much greater field. It isn't one line's width, and where one nucleus gives most of it, ESR may see separate lines. In, Ga and Zn count as bonded to O within 2.65, 2.35 and 2.5 Å, and to H within 2.45, 2.2 and 2.25, and H to O within 1.3.", "film's_making": "The film is modelled by 8 cubic, periodic and stoichiometric cells of 171 atoms, with no surface and no hydrogen of their own. A learned potential cooled each from a melt, at 10 K/ps from 1,900 to 700 K, at no pressure. r²SCAN relaxed the cells to zero pressure, though a cube keeps a shear stress of about 1 GPa, and aged them: it put a vacancy (neutral, and +2) or a proton at each O, or a hydride beside each metal atom, relaxed, undid that and relaxed again, and kept any form that was over 0.04 eV lower with no O–O or metal–metal bond. A wider search can still find lower ones. A sputtered or ALD film isn't made so, and its structure may differ.", "known_errors": "Such a form is almost never the stable one, and many sites have none. Of about 2,100, 99% lay over the mean of the two neighbouring charges in HSE06, and a neutral H atom by 1.7 to 3.2 eV. In eight small radicals in r²SCAN, each element's largest principal values were on average within 3% of those of PySCF with all electrons. In another, whose spin lies in a p orbital of O, r²SCAN's isotropic part there was 50% too large, and HSE06's 4%. At a Zn with spin in its d shell, the core's term that is left out can exceed the isotropic coupling. In six defects' cells in r²SCAN, four k-points moved the largest isotropic coupling by at most 3%, though in three the gap closed, so a larger cell, which wasn't tried, might not hold the electron so. LAK's and HSE06's values are at r²SCAN's structure, and would differ at their own. No second code has repeated a film.", "lab_check": "Against the largest principal values at ten nuclei, of interstitial Zn in ZnSe, H in CaF₂, muonium in MgO and the radicals ZnH, GaO and InO, HSE06's median miss was 5%, with eight within 30%, which passes our bars of 15% and three quarters. r²SCAN's was 5%, and LAK's 6%. But the only Ga and In among them, in GaO and InO, were 46 and 68% too small in HSE06, 30 and 44% in r²SCAN, and 10 and 12% in LAK. We found no measured coupling of a vacancy, or in a film.", "series": "Hyperfine couplings: oxygen vacancies in amorphous In–Ga–Zn oxide (In:Ga:Zn = 1:2:1)", "cell": {"name": "cell 3, site 150", "atoms_with_no_defect": "In18 Ga36 Zn18 O99", "side_Å": 12.83, "film's_density_g/cm³": 5.66}, "charge": "+1", "metals_about_the_vacant_site_in_the_perfect_film": "InGa2Zn", "atoms_within_4_Å_of_the_defect_or_described_below,_by_their_numbers_in_this_cell,_xyz_in_Å": "the vacant site: 0.00 0.00 0.00; Ga 19: -0.44 0.75 -1.65; Zn 71: 1.50 -1.04 -0.73; In 17: 0.61 1.94 1.17; O 120: -1.04 2.05 -0.50; Ga 53: -1.75 -1.47 1.06; O 148: 1.67 -2.06 0.88; O 152: -1.13 -2.59 -0.30; O 95: 1.33 0.34 2.50; O 158: -2.77 0.00 0.67; O 136: -1.71 -0.34 -2.39; O 100: -0.81 -1.57 2.59; Ga 21: 1.03 -1.50 2.56; O 147: 0.94 1.26 -2.73; O 166: 0.98 -1.78 -2.45; O 91: 3.05 0.09 -0.91; O 150: 1.48 3.05 -0.46; O 98: -1.13 2.41 2.20; Zn 70: -2.71 2.02 0.80; Zn 66: 2.58 1.80 -1.60; In 9: -1.03 -2.43 -2.39; In 3: -0.29 3.90 -1.33", "electrons": "one more than O²⁻, OH⁻, H⁻ and H₂ need", "spin's_spread": {"r²SCAN": 0.067, "LAK": 0.066, "HSE06": 0.059}, "atom_with_the_most_spin_in_its_sphere": {"r²SCAN": "Ga 19", "LAK": "Ga 19", "HSE06": "Ga 19"}, "nuclei,_which_are_any_H_and_the_atoms_with_the_most_spin_or_contact_density": [{"nucleus": "⁶⁹Ga of atom 19", "neighbours": "O at 1.82, 1.83 and 1.84 Å; nearest metal Zn at 2.79 Å", "from_the_defect_Å": 1.87, "in_the_perfect_film": "O at 1.82, 1.82, 1.85 and 1.95 Å; nearest metal Zn at 3.10 Å", "moved_from_there_Å": 0.22, "spin_in_s,_p_and_d": {"r²SCAN": "0.039 0.058 0.016", "LAK": "0.039 0.060 0.016", "HSE06": "0.041 0.062 0.017"}, "isotropic_coupling_MHz": {"r²SCAN": 740, "LAK": 739, "HSE06": 757}, "principal_values_MHz": {"r²SCAN": [694, 695, 830], "LAK": [689, 690, 839], "HSE06": [709, 710, 852]}}, {"nucleus": "¹⁷O of atom 120", "neighbours_(and_how_many_O_each_metal_has)": "Ga at 1.84 Å (3 O), Zn at 2.11 Å (5 O), In at 2.17 Å (5 O), In at 2.35 Å (5 O)", "from_the_defect_Å": 2.35, "in_the_perfect_film": "Ga at 1.82 Å (4 O), Zn at 2.01 Å (5 O), In at 2.10 Å (6 O)", "moved_from_there_Å": 0.43, "spin_in_s,_p_and_d": {"r²SCAN": "0.007 0.072 0.000", "LAK": "0.007 0.076 0.000", "HSE06": "0.008 0.071 0.000"}, "isotropic_coupling_MHz": {"r²SCAN": -67.4, "LAK": -69.1, "HSE06": -68.4}, "principal_values_MHz": {"r²SCAN": [-52.6, -53.0, -96.6], "LAK": [-54.7, -54.9, -97.6], "HSE06": [-53.2, -53.8, -98.2]}}, {"nucleus": "⁶⁷Zn of atom 71", "neighbours": "O at 1.91, 1.93 and 1.94 Å; nearest metal Ga at 2.79 Å", "from_the_defect_Å": 1.96, "in_the_perfect_film": "O at 1.93, 1.94, 1.95 and 2.03 Å; nearest metal Ga at 3.10 Å", "moved_from_there_Å": 0.14, "spin_in_s,_p_and_d": {"r²SCAN": "0.017 0.035 0.018", "LAK": "0.016 0.036 0.017", "HSE06": "0.019 0.036 0.015"}, "isotropic_coupling_MHz": {"r²SCAN": 72.9, "LAK": 66.2, "HSE06": 79.9}, "principal_values_MHz": {"r²SCAN": [64.1, 64.8, 89.6], "LAK": [56.7, 57.5, 84.4], "HSE06": [71.2, 71.9, 96.8]}}, {"nucleus": "¹⁷O of atom 147", "neighbours_(and_how_many_O_each_metal_has)": "Ga at 1.82 Å (3 O), Zn at 1.88 Å (4 O), Zn at 2.06 Å (4 O)", "from_the_defect_Å": 3.15, "in_the_perfect_film": "Ga at 1.82 Å (4 O), Zn at 1.86 Å (4 O), Zn at 2.04 Å (4 O)", "moved_from_there_Å": 0.11, "spin_in_s,_p_and_d": {"r²SCAN": "0.003 0.061 0.000", "LAK": "0.003 0.060 0.000", "HSE06": "0.003 0.060 0.000"}, "isotropic_coupling_MHz": {"r²SCAN": -26.7, "LAK": -29.4, "HSE06": -25.4}, "principal_values_MHz": {"r²SCAN": [-14.2, -14.5, -51.5], "LAK": [-17.7, -18.0, -52.5], "HSE06": [-12.9, -12.9, -50.4]}}, {"nucleus": "¹¹⁵In of atom 17", "neighbours": "O at 2.08, 2.14, 2.19, 2.21 and 2.35 Å; nearest metal Ga at 2.98 Å", "from_the_defect_Å": 2.35, "in_the_perfect_film": "O at 2.08, 2.12, 2.16, 2.19 and 2.27 Å; nearest metal Ga at 2.99 Å", "moved_from_there_Å": 0.24, "spin_in_s,_p_and_d": {"r²SCAN": "0.015 0.012 0.004", "LAK": "0.013 0.011 0.004", "HSE06": "0.017 0.012 0.004"}, "isotropic_coupling_MHz": {"r²SCAN": 473, "LAK": 374, "HSE06": 465}, "principal_values_MHz": {"r²SCAN": [457, 458, 505], "LAK": [357, 358, 406], "HSE06": [448, 449, 500]}}, {"nucleus": "¹¹⁵In of atom 3", "neighbours": "O at 2.03, 2.13, 2.15, 2.17 and 2.24 Å; nearest metal Ga at 3.17 Å", "from_the_defect_Å": 4.13, "in_the_perfect_film": "O at 2.10, 2.11, 2.16, 2.23, 2.31 and 2.42 Å; nearest metal Zn at 3.16 Å", "moved_from_there_Å": 0.26, "spin_in_s,_p_and_d": {"r²SCAN": "0.005 0.001 0.001", "LAK": "0.004 0.001 0.001", "HSE06": "0.004 0.001 0.001"}, "isotropic_coupling_MHz": {"r²SCAN": 145, "LAK": 113, "HSE06": 126}, "principal_values_MHz": {"r²SCAN": [143, 144, 148], "LAK": [111, 112, 117], "HSE06": [124, 125, 130]}}], "ESR_pattern's_standard_deviation_mT": {"whole": {"r²SCAN": 59.4, "LAK": 50.3, "HSE06": 58.5}, "without_the_nucleus_that_adds_most": {"r²SCAN": 34.1, "LAK": 32.5, "HSE06": 33.6}}, "run_times": ["r²SCAN single point with spin, and hyperfine couplings, in VASP (170 atoms): 1,669 s on 16 vCPUs (Intel Xeon).", "LAK single point with spin, and hyperfine couplings, in VASP (170 atoms): 1,664 s on 16 vCPUs (Intel Xeon).", "HSE06 single point with spin, and hyperfine couplings, in VASP (170 atoms): 2,973 s on 32 vCPUs (Intel Xeon)."]}